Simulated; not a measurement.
{"formula": "Sr2Rh3Cu", "space_group": "R-3m", "property": "Bader charges", "method": {"name": "r²SCAN, with Bader's analysis of the density", "program": "our DFT code", "known_error": "In our tests on over 100 crystals, our DFT code's and VASP's mean charges of an element differed by 0.01 e in the median, and by about 0.3 e at most, in perchlorates, where our DFT code's match a calculation with all the electrons."}, "notes": ["A Bader charge is not an oxidation state: in a salt it's usually smaller, and in an alloy it also counts how the atoms share the space.", "Our own script averages the atoms' charges, and gives any maximum of the density on a bond between two like atoms of a non-metal or metalloid to those atoms.", "Electrons between the atoms, as in an electride, count as an atom's unless the density has a maximum there.", "The remaining notes are on the crystal's structure and ground state.", "r²SCAN can give a metal moments that are too large, or that the real one lacks, and can choose the wrong order."], "caution": "The crystal's structure or ground state is in some doubt; see the notes after the results.", "values": {"mean_charges_e": {"Sr": 1.27, "Rh": -0.76, "Cu": -0.25}, "mean_basin_volumes_Å3": {"Sr": 16.8, "Rh": 21.1, "Cu": 15.9}}, "structure": {"cell": {"a": 5.448, "c": 13.152}, "sites": [["Sr", "6c", 0, 0, 0.3768], ["Rh", "9d", 0.5, 0, 0.5], ["Cu", "3a", 0, 0, 0]], "relaxed_in": "r²SCAN", "starting_structure": "a calculated one from the Alexandria database"}, "ground_state": {"method": "r²SCAN", "program": "our DFT code", "energy_above_hull_meV_per_atom": 0, "magnetic_order": "antiferromagnetic", "kind_of_order_is_decided_in_this_method": false}, "notes_on_the_results": {"notes": ["The remaining notes are on the crystal's structure and ground state.", "The magnetic order is undecided, since the lowest states are too close to rank with confidence.", "The ground state leaves out spin–orbit coupling, which is strong on Rh, and can change or remove the moments, and with them the order and any gap."]}, "run_times": {"this_property": ["Our DFT code, r²SCAN single point with Bader charges (12 atoms, 512 k-points, spin-polarised): 37 s on 16 vCPUs (AMD EPYC)."]}}